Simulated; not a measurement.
{"formula": "ScPd14Au", "space_group": "P4/mmm", "property": "orbital make-up of the electronic states", "method": {"name": "r²SCAN, with Löwdin's projections of the states", "program": "our DFT code", "known_error": "In our tests on 61 crystals, our DFT code and VASP agreed within 0.05 eV on a centre and 1 point on a share nine times in ten, but another choice of orbitals often changes a share by 10 to 60% of itself, and typically moves a centre by 0.1 eV, or by 0.3 for an early metal's d and 0.7 for a metal's p."}, "notes": ["Our DFT code projects the states on free atoms' orbitals, made orthogonal by Löwdin's method, and our own script averages over energy, so counts and shares are approximate.", "A shell's centre is the mean energy of the middle 80% of its filled states, over all its element's atoms, and its marks are the means around their 10% and 90% points. Its count includes its share of the bonds, so a formally empty shell has one too.", "Energies are from the Fermi level, and states are counted down to −12 eV, or −17 for Sc 3d. A shell may have gaps between its marks, so its centre is a mean and needn't be a level. Weight in a distant band can pull a mark far out, and the centre too.", "Densities of states are of both spins, and are converged to about 5%, except beside narrow peaks and in dips. Those at the Fermi level are averaged over about 0.1 eV, so beside a steep edge they take in its tail.", "The rest of the states lies in shells that aren't named, such as most elements' outer s, or in no orbital, as between the atoms. Most metals' empty p shells aren't projected on, so their neighbours' counts and shares take in part of that weight.", "The d shell of Sc is wide enough to take in part of the neighbours' states, so its weight in the filled states and at the Fermi level can be too high.", "These states are calculated without spin–orbit coupling, which would split Au 5d."], "structure": {"cell": {"a": 5.557, "c": 7.905}, "sites": [["Sc", "1a", 0, 0, 0], ["Pd", "1b", 0, 0, 0.5], ["Pd", "1d", 0.5, 0.5, 0.5], ["Pd", "2e", 0, 0.5, 0.5], ["Pd", "2f", 0, 0.5, 0], ["Pd", "8r", 0.2483, 0.2483, 0.2509], ["Au", "1c", 0.5, 0.5, 0]], "relaxed_in": "r²SCAN", "starting_structure": "a calculated one from the Alexandria database"}, "values": {"filled_shells": {"Sc 3d": {"electrons_per_atom": 1.6, "centre_eV": -2.74, "lower_mark_eV": -4.6, "upper_mark_eV": -0.7}, "Pd 4d": {"electrons_per_atom": 9.3, "centre_eV": -2.45, "lower_mark_eV": -4.5, "upper_mark_eV": -0.5}, "Au 5d": {"electrons_per_atom": 9.7, "centre_eV": -4.17, "lower_mark_eV": -5.4, "upper_mark_eV": -1.3}}, "states_at_the_fermi_level_per_eV_per_atom": 1.26, "mean_states_per_eV_per_atom_in_ranges_from_the_fermi_level": {"−1.5 to 0 eV": 1.76, "−0.3 to 0 eV": 1.91, "0 to 0.3 eV": 0.76, "0 to 1.5 eV": 0.4}, "shares_at_the_fermi_level_percent": {"Pd 4d": 92, "Au 5d": 1, "the rest": 6}, "states_at_the_fermi_level_per_eV_per_atom_of_its_element": {"Sc 3d": 0.095, "Pd 4d": 1.33, "Au 5d": 0.22}}, "ground_state": {"method": "r²SCAN", "program": "our DFT code", "energy_above_hull_meV_per_atom": 8, "magnetic_order": "none"}, "notes_on_the_results": {"notes": ["Within 1.5 eV of the Fermi level the density of states, per eV and atom and averaged over about 0.1 eV, is highest (2.17) at −0.30 eV. Within 1.5 eV of the Fermi level it is lowest (0.27) at +0.50 eV."]}, "run_times": {"this_property": ["Our DFT code, r²SCAN single point with density of states (16 atoms, 245 k-points, 1,296-point k-mesh for the density of states): 65 s on 16 vCPUs (Intel Xeon)."]}}